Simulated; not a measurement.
{"formula": "LiYSeS", "space_group": "R3m", "property": "effective masses", "method": {"name": "r²SCAN without spin–orbit coupling or phonons, as the bare bands' conductivity masses, averaged over each edge's carriers at 300 K", "program": "The DFT code and BoltzTraP2 26.3.1", "known_error": "In our tests against HSE06 with spin–orbit coupling, r²SCAN's mean masses were 8% off for the electrons of 12 semiconductors and 13% off for the holes of nine, which were mostly too light."}, "notes": ["A carrier's mass is the harmonic mean over directions.", "The distance to the next band is the least at one k-point, among the states within 0.1 eV of the edge.", "Coordinates of k are in the reciprocal axes of the conventional cell.", "The remaining notes are on the crystal's structure and ground state.", "The gap in r²SCAN is typically 20 to 30% too narrow, by our tests."], "values": {"electron_mass_mₑ": 0.49, "electron_masses_by_direction_mₑ": {"in the ab plane": 0.45, "along c": 0.57}, "electron_density_of_states_mass_mₑ": 1.2, "effective_density_of_conduction_states_at_300_K_per_cm3": 3.5e+19, "conduction_bottom_at": "zone-boundary point k = (0, 0.5, 1)", "distance_to_the_next_conduction_band_eV": 2.48, "hole_mass_mₑ": 0.99, "hole_masses_by_direction_mₑ": {"in the ab plane": 1.5, "along c": 0.59}, "hole_density_of_states_mass_mₑ": 2.7, "effective_density_of_valence_states_at_300_K_per_cm3": 1.1e+20, "valence_top_at": "near k = (0.05, 0.05, 0)", "distance_to_the_next_valence_band_eV": 0.0}, "structure": {"cell": {"a": 3.986, "c": 18.999}, "sites": [["Li", "3a", 0, 0, 0], ["Y", "3a", 0, 0, 0.4957], ["Se", "3a", 0, 0, 0.2512], ["S", "3a", 0, 0, 0.7509]], "relaxed_in": "r²SCAN", "starting_structure": "a calculated one from the Open Quantum Materials Database"}, "ground_state": {"method": "r²SCAN", "program": "dft", "energy_above_hull_meV_per_atom": 6, "magnetic_order": "none"}, "run_times": {"this_property": ["r²SCAN single point with band energies, 6 runs (4 atoms, 108 k-points): from 7 s (bands at 1 k-point) to 22 s (bands at 320 k-points) on 4 vCPUs (Intel Xeon), summing to 90 s.", "BoltzTraP2, band interpolation and Boltzmann transport (4 atoms, 4 bands, 554 irreducible k-points): 12 s on 4 vCPUs (AMD EPYC).", "Together these used 6.8 vCPU-minutes."]}}